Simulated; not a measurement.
{"formula": "ZnGaON", "space_group": "Pmc2_1", "property": "refractive index and optical absorption", "method": {"name": "r²SCAN by independent particles, moved to HSE06's gap, without excitons, local fields, phonons or spin–orbit coupling", "program": "dft", "known_error": "In our tests on 54 crystals with direct gaps over 1.2 eV, it missed the refractive index measured below the gap by 3% on average, while Abbe numbers were about a quarter too high, and absorption near the edge was often only half the measured."}, "notes": ["The onsets share the error of HSE06's gap. In our tests on 150 semiconductors to which it gave 1 to 4 eV, HSE06 missed the measured gap by 0.3 eV on average, and was up to about 1 eV too narrow in ionic ones.", "The remaining notes are on the crystal's structure and ground state.", "The gap of an oxide of Zn, Cd, In or tetravalent Sn in r²SCAN is often half the real one."], "caution": "Some of these results are doubtful; see the notes after them.", "structure": {"cell": {"a": 3.227, "b": 5.541, "c": 5.229}, "sites": [["Zn", "2a", 0, 0.175, 0], ["Ga", "2b", 0.5, 0.3482, 0.4839], ["O", "2a", 0, 0.1805, 0.6009], ["N", "2b", 0.5, 0.3368, 0.1234]], "relaxed_in": "r²SCAN", "starting_structure": "a calculated one from the Materials Project"}, "values": {"refractive_index_at_long_wavelengths": 2.13, "electronic_permittivity": 4.52, "refractive_index_at_589_nm": 2.27, "refractive_index_at_589_nm_by_polarisation": {"along a": 2.31, "along b": 2.24, "along c": 2.25}, "birefringence_at_long_wavelengths": 0.029, "birefringence_at_589_nm": 0.065, "abbe_number": null, "onset_of_direct_absorption_at_1_per_μm_eV": 2.0, "onset_above_band_gap_eV": 0.21, "onset_of_direct_absorption_at_10_per_μm_eV": 3.46, "direct_absorption_at_589_nm_per_μm": 1.5, "efficiency_of_an_ideal_solar_cell_0.5_μm_thick_by_direct_absorption_percent": 18.7}, "ground_state": {"method": "r²SCAN", "program": "dft", "energy_above_hull_meV_per_atom": 76, "magnetic_order": "none"}, "notes_on_the_results": {"notes": ["Every transition is moved up by 1.00 eV, which makes the least direct gap 1.82 eV, as in HSE06. The band gap in HSE06 is 1.79 eV, and without phonons nothing is absorbed between the two.", "The transition across r²SCAN's least direct gap, at Γ, is forbidden or nearly so: its Kane energy 2|p|²/m is under 0.01 eV. The first transition at that point whose mean Kane energy is 1 eV or more lies 0.12 eV higher.", "Some polarisation reaches 1 per μm at 1.95 eV, and at 2.66 eV all of them do, a spread of 0.71 eV. By axis, it is first reached at 1.95 eV along a, 2.66 eV along b and 2.62 eV along c.", "Up to 9 eV, the mean ε₂, smoothed, has a peak of 4.8 at 8.5 eV.", "Light of 589 nm lies above the direct gap, so the index there is the real part of a complex one, which we haven't tested and which can change fast with the wavelength. The mean index rises by 0.0469 from 656 to 486 nm, for an Abbe number of 27.0, which doesn't count, since the crystal absorbs at or near those wavelengths.", "Sunlight (AM1.5G) offers 19.8 mA/cm² above the band gap of 1.79 eV, of which a film 500 nm thick on a mirror, with no reflection at its front, absorbs 13.7. With only the radiative loss of a perfect absorber with that gap, a film's efficiency would be 18.7%. That is as uncertain as the absorption near the edge.", "The shift exceeds the gap that it corrects, so the strength of the absorption near the edge is uncertain.", "The remaining notes are on the crystal's structure and ground state.", "The crystal lies 76 meV per atom above another structure of this formula, one from our own calculations in space group P3m1."]}, "run_times": {"this_property": ["HSE06 single point with band energies (8 atoms, 225 k-points, bands at 4 k-points): 14 s on 16 vCPUs (AMD EPYC 9R45).", "r²SCAN single point with independent-particle optics, 2 runs (8 atoms, 320 k-points): 21 s (1 k-point for the optics, 11 empty bands) and 4.5 min (23 empty bands) on 4 vCPUs (AMD EPYC).", "Together these used 23 vCPU-minutes."]}}